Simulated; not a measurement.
{"formula": "Ti3Nb2Ga2", "space_group": "R-3m", "property": "orbital make-up of the electronic states", "method": {"name": "r²SCAN, with Löwdin's projections of the states", "program": "our DFT code", "known_error": "In our tests on 61 crystals, our DFT code and VASP agreed within 0.05 eV on a centre and 1 point on a share nine times in ten, but another choice of orbitals often changes a share by 10 to 60% of itself, and typically moves a centre by 0.1 eV, or by 0.3 for an early metal's d and 0.7 for a metal's p."}, "notes": ["Our DFT code projects the states on free atoms' orbitals, made orthogonal by Löwdin's method, and our own script averages over energy, so counts and shares are approximate.", "A shell's centre is the mean energy of the middle 80% of its filled states, over all its element's atoms, and its marks are the means around their 10% and 90% points. Its count includes its share of the bonds, so a formally empty shell has one too.", "Energies are from the Fermi level, and states are counted down to −17 eV. A shell may have gaps between its marks, so its centre is a mean and needn't be a level. Weight in a distant band can pull a mark far out, and the centre too.", "Densities of states are of both spins, and are converged to about 5%, except beside narrow peaks and in dips. Those at the Fermi level are averaged over about 0.1 eV, so beside a steep edge they take in its tail.", "The rest of the states lies in shells that aren't named, such as most elements' outer s, or in no orbital, as between the atoms. Most metals' empty p shells aren't projected on, so their neighbours' counts and shares take in part of that weight."], "values": {"filled_shells": {"Ti 3d": {"electrons_per_atom": 2.8, "centre_eV": -1.39, "lower_mark_eV": -3.8, "upper_mark_eV": -0.2}, "Nb 4d": {"electrons_per_atom": 4.4, "centre_eV": -1.67, "lower_mark_eV": -3.9, "upper_mark_eV": -0.5}, "Ga 4s": {"electrons_per_atom": 1.2, "centre_eV": -6.8, "lower_mark_eV": -8.2, "upper_mark_eV": -3.4}, "Ga 4p": {"electrons_per_atom": 2.6, "centre_eV": -2.46, "lower_mark_eV": -4.7, "upper_mark_eV": -0.6}}, "states_at_the_fermi_level_per_eV_per_atom": 1.05, "mean_states_per_eV_per_atom_in_ranges_from_the_fermi_level": {"−1.5 to 0 eV": 1.13, "−0.3 to 0 eV": 0.99, "0 to 0.3 eV": 0.95, "0 to 1.5 eV": 0.84}, "shares_at_the_fermi_level_percent": {"Ti 3d": 61, "Nb 4d": 24, "Ga 4p": 8, "Ga 4s": 1, "the rest": 6}, "states_at_the_fermi_level_per_eV_per_atom_of_its_element": {"Ti 3d": 1.48, "Nb 4d": 0.88, "Ga 4s": 0.028, "Ga 4p": 0.3}}, "structure": {"cell": {"a": 4.489, "c": 19.984}, "sites": [["Ti", "3a", 0, 0, 0], ["Ti", "6c", 0, 0, 0.4213], ["Nb", "6c", 0, 0, 0.1388], ["Ga", "6c", 0, 0, 0.2759]], "relaxed_in": "r²SCAN", "starting_structure": "a calculated one from the Alexandria database"}, "ground_state": {"method": "r²SCAN", "program": "our DFT code", "energy_above_hull_meV_per_atom": 79, "magnetic_order": "none"}, "notes_on_the_results": {"notes": ["Within 1.5 eV of the Fermi level the density of states, per eV and atom and averaged over about 0.1 eV, is highest (1.55) at −1.20 eV. It stays above half of that from −2.18 to −0.58 eV, which reaches beyond those 1.5 eV. Within 1.5 eV of the Fermi level it is lowest (0.46) at +0.30 eV."]}, "run_times": {"this_property": ["Our DFT code, r²SCAN single point with density of states (7 atoms, 9×9×9 k-mesh, 17×17×17 k-mesh for the density of states): 27 s on 16 vCPUs (AMD EPYC)."]}}